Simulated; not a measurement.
{"formula": "Nd2MoO4(SeO3)2", "space_group": "P-1", "property": "refractive index and optical absorption", "method": {"name": "r²SCAN by independent particles, moved to HSE06's gap, without excitons, local fields, phonons or spin–orbit coupling", "program": "our DFT code"}, "notes": ["The 4f electrons of Nd are held in the core, so every transition from or to them is missing, and the real crystal can absorb light below these onsets.", "The onsets share the error of HSE06's gap. In our tests on 35 oxides of early transition metals to which it gave over 4 eV, HSE06's gap was always wider than the measured one, mostly an edge of absorption, by 1.0 eV on average.", "The remaining notes are on the crystal's structure and ground state.", "Nd is calculated as trivalent, with its 4f electrons held in the core, so their moment and levels are left out. Its PAW file is pslibrary's, regenerated with an added f projector that was set by agreement with VASP.", "The gap in r²SCAN is usually too narrow, but the 4f levels that are left out, above all Pr's and Tb's, can really lie inside a wide gap, and make the real one narrower still."], "values": {"refractive_index_at_long_wavelengths": 1.97, "electronic_permittivity": 3.9, "refractive_index_at_589_nm": 2.02, "refractive_index_at_589_nm_by_polarisation": {"at 57° from b": 1.98, "at 33° from b": 2.02, "at 41° from c": 2.04}, "birefringence_at_long_wavelengths": 0.052, "birefringence_at_589_nm": 0.054, "abbe_number": 33, "onset_of_direct_absorption_at_1_per_μm_eV": 4.88, "onset_above_band_gap_eV": 0.36, "onset_of_direct_absorption_at_10_per_μm_eV": 5.37, "direct_absorption_at_589_nm_per_μm": 0, "efficiency_of_an_ideal_solar_cell_0.5_μm_thick_by_direct_absorption_percent": 0.0}, "structure": {"cell": {"a": 5.38, "b": 6.916, "c": 12.628, "alpha": 85.59, "beta": 83.86, "gamma": 70.03}, "sites": [["Nd", "2i", 0.0858, 0.3858, 0.3523], ["Nd", "2i", 0.1678, 0.1969, 0.048], ["Mo", "2i", 0.3633, 0.7769, 0.4405], ["Se", "2i", 0.2615, 0.9254, 0.7765], ["Se", "2i", 0.3963, 0.6038, 0.132], ["O", "2i", 0.1202, 0.7361, 0.7794], ["O", "2i", 0.1442, 0.9931, 0.9039], ["O", "2i", 0.1454, 0.6272, 0.4694], ["O", "2i", 0.1756, 0.0228, 0.3931], ["O", "2i", 0.1835, 0.665, 0.2417], ["O", "2i", 0.1852, 0.5587, 0.0467], ["O", "2i", 0.3574, 0.3434, 0.6468], ["O", "2i", 0.4148, 0.2158, 0.2029], ["O", "2i", 0.4364, 0.832, 0.0812], ["O", "2i", 0.4786, 0.7858, 0.5649]], "relaxed_in": "r²SCAN", "starting_structure": "a measured one from the Crystallography Open Database"}, "ground_state": {"method": "r²SCAN", "program": "our DFT code", "energy_above_hull_meV_per_atom": 0, "magnetic_order_without_4f_moments": "none"}, "notes_on_the_results": {"notes": ["Every transition is moved up by 0.95 eV, which makes the least direct gap 4.56 eV, as in HSE06. The band gap in HSE06 is 4.52 eV, and without phonons nothing is absorbed between the two.", "The transition across r²SCAN's least direct gap, at Γ, is forbidden or nearly so: its Kane energy 2|p|²/m is under 0.01 eV. The first transition at that point whose mean Kane energy is 1 eV or more lies 1.48 eV higher.", "Direct absorption that is under 1 per μm, but can still matter in a thick piece, begins at the least direct gap of 4.56 eV.", "Some polarisation reaches 1 per μm at 4.62 eV, and at 5.22 eV all of them do, a spread of 0.59 eV. The first polarisation lies at 20° from c and the last at 20° from a, 83° apart. In between, the strongest absorption falls back to 0.90 per μm, at 4.84 eV.", "Up to 12 eV, the mean ε₂, smoothed, has a peak of 5.3 at 8.9 eV."], "on_the_method": {"known_error": "We have no test with 4f electrons held in the core, and in our tests on 54 other crystals with direct gaps over 1.2 eV, it missed the refractive index measured below the gap by 3% on average."}}, "run_times": {"this_property": ["Our DFT code, HSE06 single point with band energies (30 atoms, 18 k-points, bands at 11 k-points): 8.8 min on 16 vCPUs (AMD EPYC).", "Our DFT code, r²SCAN single point with independent-particle optics, 2 runs (30 atoms, 40 k-points): 27 s (1 k-point for the optics, 83 empty bands) and 8.9 min (123 empty bands) on 16 vCPUs (AMD EPYC).", "Together these used 4.8 vCPU-hours."]}}